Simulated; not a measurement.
{"step": "RhCl3* → RhCl2* + Cl*", "covered_by": "O*, 10 in the cell, or 9.9 a nm²", "face": "Rh(111)", "about": "Part of a network of reactions for the thermal atomic layer deposition of Rh on itself. The slab was cut from the crystal at rev-vdW-DF2's lattice (a = 3.811 Å), and is 6.6 Å thick, with its lowest 50% of atoms held. In rev-vdW-DF2's tests of this slab with Cl, CO and an adatom, a finer k-mesh than the energies' moved an energy of adsorption by up to 0.01 eV (0.6%), a wider cell (where the site was the same) by 0.04 eV (2.1%), and more held layers by 0.06 eV (3.0%), where the percentages are of those energies' mean size. The clean slab has no moment in rev-vdW-DF2, but r²SCAN+rVV10 has a magnetic state that is 3 meV an atom lower, which isn't used.", "method": "Plane-wave PAW DFT in our DFT code. rev-vdW-DF2 made the structures and vibrations, from starts that learned potentials proposed, and r²SCAN+rVV10, optB88-vdW and RPBE are single points on those structures. optB88-vdW is close kin to rev-vdW-DF2, so their agreement shows little. RPBE has no dispersion, so it binds large fragments too weakly, to the slab and to each other. A star marks what is adsorbed. Energies are electronic, with no zero-point energy unless they say so. PET-MAD ran with D3 dispersion. The slab is Rh64, with its lowest 32 atoms held, in a cell of 1.01 nm² by 25 Å, with a dipole correction. Its k-mesh is 2×2 shifted for structures and 3×3 shifted for energies, which are extrapolated from a Gaussian smearing of 0.2 eV. Each energy had a search for lower electronic states. rev-vdW-DF2's also tested for a magnet, and the other methods have spin only where it found one. In a bond or a structure the slab's atoms are marked (s) and the layer's (l), and z is from the slab's highest atom under the layer alone. Atoms count as bonded within 1.22 times the sum of their covalent radii plus 0.1 Å, and hollows of different stacking aren't told apart. Wavenumbers are with the slab held still, so by the reduced mass the stretch of a bond to one of its atoms is too low, by up to about half where that atom is much the lighter. The layer is held still too, so the stretch of a heavy atom's bond to one of its light atoms can be several times too low. The layer's copies are spectators, and whatever the equation names is added to them. Every structure has that same count, which stay whole on the slab but are arranged anew, and its energy is taken against the layer alone, as its own search arranged it, which needn't be the lowest way. What is added can squeeze the spectators into the rest of a small cell, which can cost more than on a wide face at this coverage. Only a metal atom that is added, bare or in a complex, may bond to spectators, and not if one of its ligands is their like. Any other bond to one counts as another species, and so as another step. Whether such a layer would form, or last at a process's temperature, isn't tested here. Each reactant and product is at its lowest found, in a cell of its own with the whole layer. But RhCl3* was sought by landing the free molecule, so a lower form may lie behind a barrier. A path may pass through such a form, and the values still count from the given one.", "the_layer_alone_in_rev-vdW-DF2": {"copies_by_their_bonds": {"O to 3 Rh": 10}}, "search": "The learned potential PET-MAD began 18 scans and 40 guesses with the bonds half made, tried tops in 96 further arrangements of the spectators, and refined the lowest. DFT tried 2 of its lowest paths, and a lower one may exist. Moves between sites, of the spectators too, are taken to be faster than the step.", "known_errors": ["Against 15 barriers of small molecules on Ru, Rh, Ir and NiAl, derived from measurements (three are those of functionals that match molecular beams, one of them RPBE), the mean absolute error was 0.41 eV (46% of the mean size) in rev-vdW-DF2, 0.50 (55%) in r²SCAN+rVV10, 0.35 (39%) in optB88-vdW and 0.16 (18%) in RPBE. On average rev-vdW-DF2 put the 7 from the gas 0.56 eV (77%) too low, the 5 splittings on the surface 0.29 eV (31%) too low and the 3 recombinations 0.28 eV (22%) too high. In rev-vdW-DF2, 29 differences between them of over 0.2 eV (0.87 on average) were 58% off, and 86% had the right sign. So rev-vdW-DF2 missed our pass mark (0.2 eV and 25%, with differences under 50% off and 85% right in sign). RPBE met it. Trends between faces are barely tested. No measured case had a halogen, a precursor or a large ligand, or was on Mo or a silicide.", "In all 26 whole reactions that were checked against tabulated enthalpies (of metal halides, carbonyls and RuO₄), all four methods put the way from the gaseous precursor to the film too far uphill, by a mean 1.6 to 1.9 eV a molecule (47% to 57% of the mean size). Their spread doesn't show this error, and how it's shared among the steps is unknown.", "That check is of clean faces. Among spectators only two values were checked, water's binding among O on Ru and CO's barrier to burning among O on Rh (with 0.44 of a layer, against the measured 0.5), and the mean absolute error was 0.18 eV (20% of the mean size) in rev-vdW-DF2, 0.33 (37%) in r²SCAN+rVV10, 0.18 (21%) in optB88-vdW and 0.27 (30%) in RPBE. These are too few for a pass.", "A lower arrangement may exist. A fragment that is no step's reactant has seldom had such a start.", "Of 161 random states and tops on covered faces, a search twice as long from another seed found one lower by over 0.1 eV for 29 (18%), by 1.12 eV at most, and only a higher one for 25. It found one for 1 of the 2 that had none.", "In 14 random cases with no spin in the narrower cells, VASP's r²SCAN+rVV10 gave the saddles' heights over their two ends within 0.008 eV of this program's on average (1.0% of their mean size), and 0.04 eV at worst."], "outcome": "The top is a saddle that was converged on DFT's forces, with a negative curvature along its mode. DFT relaxations from its two sides gave the structures before and after it. Those could stop at 0.05 eV/Å, so either may be a shelf and no true minimum.", "top_above_the_reactants_eV": {"covered": {"rev-vdW-DF2": 0.63, "r²SCAN+rVV10": 0.66, "optB88-vdW": 0.68, "RPBE": 0.65, "range": "0.05 eV, 8% of their mean size (0.05 eV without RPBE)"}, "clean": {"rev-vdW-DF2": 0.36, "r²SCAN+rVV10": 0.28, "optB88-vdW": 0.37, "RPBE": 0.42}}, "top_above_the_free_molecule_eV": {"covered": {"rev-vdW-DF2": -1.85, "r²SCAN+rVV10": -2.11, "optB88-vdW": -1.8, "RPBE": 0.11, "range": "2.22 eV, 151% of their mean size (0.31 eV without RPBE)", "signs": "differ, but only by RPBE's"}, "clean": {"rev-vdW-DF2": -4.56, "r²SCAN+rVV10": -5.04, "optB88-vdW": -4.51, "RPBE": -2.68}}, "top_above_the_products_eV": {"covered": {"rev-vdW-DF2": 0.26, "r²SCAN+rVV10": 0.42, "optB88-vdW": 0.31, "RPBE": 0.13, "range": "0.29 eV, 104% of their mean size (0.16 eV without RPBE)"}, "clean": {"rev-vdW-DF2": 0.69, "r²SCAN+rVV10": 0.7, "optB88-vdW": 0.62, "RPBE": 0.68}}, "reaction_energy_eV": {"covered": {"rev-vdW-DF2": 0.36, "r²SCAN+rVV10": 0.24, "optB88-vdW": 0.37, "RPBE": 0.51, "range": "0.27 eV, 73% of their mean size (0.13 eV without RPBE)", "signs": "agree"}, "clean": {"rev-vdW-DF2": -0.32, "r²SCAN+rVV10": -0.42, "optB88-vdW": -0.25, "RPBE": -0.26}}, "rise_of_the_top_from_the_clean_face_eV": {"rev-vdW-DF2": 2.71, "r²SCAN+rVV10": 2.93, "optB88-vdW": 2.71, "RPBE": 2.79, "range": "0.22 eV, 8% of their mean size (0.22 eV without RPBE)", "signs": "agree"}, "entrance": "PET-MAD pressed the molecule through the layer onto the slab and lifted it off in several ways, and DFT relaxed only the highest point of the lowest one or two, with the height of its centre held and springs that keep its bonds from stretching far, which can raise it. A point whose layer then moved by over 0.8 Å is passed over, so the easiest way in may be lower. It lay 2.4 Å from the slab, and at -0.52 eV against the free molecule in rev-vdW-DF2. So no clear barrier over the gas was seen, but the potential may hide one further in.", "rates": {"about": "By transition-state theory, at kT/h over the highest in free energy of the top and the two sides, with no tunnelling, diffusion or count of equivalent paths. Where two fragments meet, a constant is per site, and is to be multiplied by both coverages. The adsorbate's atoms vibrate harmonically on a rigid slab, with imaginary modes and those under 50 cm⁻¹ raised to that, which understates the entropy of what is loosely bound. They leave out the layer's own vibrations and the entropy of its arrangements.", "°C": [200, 300, 400], "forward": {"rev-vdW-DF2_zero_point_change_to_the_top_eV": -0.03, "rev-vdW-DF2_prefactor_over_the_top_at_300_°C_per_s": "1.0e+13", "log10_rate_constant_per_s": {"rev-vdW-DF2": [6.6, 7.7, 8.5], "r²SCAN+rVV10": [6.2, 7.4, 8.3], "optB88-vdW": [6.0, 7.2, 8.1], "RPBE": [6.4, 7.6, 8.4], "range": [0.6, 0.5, 0.4], "range_without_RPBE": [0.6, 0.5, 0.4]}}, "backward": {"rev-vdW-DF2_zero_point_change_to_the_top_eV": -0.01, "rev-vdW-DF2_prefactor_over_the_top_at_300_°C_per_s": "8.4e+12", "log10_rate_constant_per_s": {"rev-vdW-DF2": [10.3, 10.8, 11.1], "r²SCAN+rVV10": [8.6, 9.4, 9.9], "optB88-vdW": [9.7, 10.3, 10.7], "RPBE": [11.6, 11.9, 12.0], "range": [3.0, 2.5, 2.1], "range_without_RPBE": [1.7, 1.4, 1.2]}}, "from_the_gas": {"about": "Of an ideal gas that is trapped at every collision, and then either leaves or takes this step, on 15 sites a nm². It assumes a free way to where the path begins, which may be a ready hole in the layer, so the real chance may be orders of magnitude lower.", "collisions_per_site_and_s_at_10_Pa": [5600.0, 5100.0, 4700.0], "log10_chance_per_collision_if_the_way_in_is_free": {"rev-vdW-DF2": [0.0, 0.0, 0.0], "r²SCAN+rVV10": [0.0, 0.0, 0.0], "optB88-vdW": [0.0, 0.0, 0.0], "RPBE": [-8.0, -7.5, -7.2], "range": [8.0, 7.5, 7.2], "range_without_RPBE": [0.0, 0.0, 0.0]}}}, "in_rev-vdW-DF2": {"apart": {"RhCl3*": "Rh to 1 Rh; Cl to 1 Rh (×2); Rh to a spectator's O", "RhCl2*": "Rh to 3 Rh; Cl to 1 Rh (×2); Rh to a spectator's O", "Cl*": "Cl to 1 Rh"}, "along_the_path": {"before": {"eV_against_the_top_on_the_structures_mesh": -0.48, "parting_Rh1–Cl2_Å": 2.31, "bonded": "Rh to 3 Rh; Cl to 1 Rh (×2); Rh to a spectator's O"}, "top": {"eV_against_the_top_on_the_structures_mesh": 0.0, "parting_Rh1–Cl2_Å": 2.81, "bonded": "Rh to 3 Rh; Cl to 2 Rh; Cl to 1 Rh; Rh to a spectator's O"}, "after": {"eV_against_the_top_on_the_structures_mesh": -0.05, "parting_Rh1–Cl2_Å": 3.24, "bonded": "Rh to 3 Rh; Cl to 2 Rh; Cl to 1 Rh; Rh to a spectator's O"}}, "at_the_top": {"bonds_to_the_slab_Å": {"Rh1–Rh(s)": [2.43, 2.83, 2.87], "Cl2–Rh(s)": [2.4, 2.54], "Cl4–Rh(s)": [2.36]}, "own_bonds_Å": {"Rh1–Cl2": 2.81, "Rh1–Cl3": 2.27, "Rh1–Cl4": 2.39}, "bader_charge_e": -0.19, "bader_charges_e": {"Rh1": 0.75, "Cl2": -0.28, "Cl3": -0.33, "Cl4": -0.32}, "work_function_eV": {"the_layer_alone": 6.58, "with_it": 6.9}, "wavenumbers_cm-1": "70i 40 71 86 113 133 144 171 226 243 252 345", "to_the_nearest_spectators_Å": ["Rh1–O(l) 1.95", "Cl2–O(l) 2.92", "Cl2–O(l) 3.05"], "structure_Å": "Rh1 0.00 0.00 1.95; Cl2 0.15 -2.80 1.99; Cl3 0.22 0.24 4.20; Cl4 -2.33 -0.47 2.18; Rh(s) 1.43 1.44 -0.08; Rh(s) 0.00 -0.83 -0.33; Rh(s) -1.27 1.42 -0.15; Rh(s) -1.25 -3.07 -0.11; Rh(s) 1.31 -3.09 -0.09; Rh(s) -2.64 -0.78 -0.14; O(l) 1.88 0.31 1.50; O(l) 2.69 -3.90 1.05; O(l) -2.60 -3.79 1.10"}}, "notes": ["On the clean face, the saddle's mode hardly changes the reacting Rh–Cl distance, so it's mainly another motion, such as a turn, a slide or an approach to the slab."], "doubts": ["Some of these results are doubtful; see the notes after them."], "notes_on_the_results": {"doubts": ["In rev-vdW-DF2 2 of 5 starts of RhCl3* on the clean face didn't stay as they were. The lowest of those became RhCl2* + Cl*, 0.22 eV below the given state, which may be short-lived.", "On PET-MAD 87 of 112 starts of RhCl3* on the clean face broke up, so it may split as it lands. Its state is only the lowest that stayed whole."]}, "run_times": ["a search for a fragment's layers with the learned potential PET-MAD (84 atoms): 712 s on 16 vCPUs (AMD EPYC).", "anneals by molecular dynamics, and relaxations with a learned potential, and not DFT (74 atoms): 93 s on one shared H100.", "relaxations with a learned potential, and not DFT (74 atoms): 2 s on one shared H100.", "rev-vdW-DF2 relaxation of a slab in our DFT code, 5 runs (74 atoms): 32 to 71 s each on 16 vCPUs (AMD EPYC).", "rev-vdW-DF2 single point on a slab in our DFT code, with a search for lower electronic states, 4 runs (74 to 78 atoms): 20 to 671 s each on 16 vCPUs (AMD EPYC, Intel Xeon).", "a search for a fragment's poses with the learned potential PET-MAD (68 atoms): 788 s on 16 vCPUs (AMD EPYC).", "a search for a step's saddles with the learned potential PET-MAD, 2 runs (68 to 78 atoms): 606 to 1,542 s each on 16 vCPUs (AMD EPYC, Intel Xeon).", "a search for a fragment's poses among spectators with the learned potential PET-MAD (78 atoms): 669 s on 16 vCPUs (Intel Xeon).", "rev-vdW-DF2 search for a saddle and its ends in our DFT code, with the learned potential PET-MAD choosing the steps (78 atoms): 624 s on 16 vCPUs (AMD EPYC).", "r²SCAN+rVV10 single point on a slab in our DFT code, with a search for lower electronic states, 2 runs (74 to 78 atoms): 158 to 178 s each on 16 vCPUs (AMD EPYC, Intel Xeon).", "optB88-vdW single point on a slab in our DFT code, with a search for lower electronic states, 2 runs (74 to 78 atoms): 47 to 79 s each on 16 vCPUs (AMD EPYC, Intel Xeon).", "RPBE single point on a slab in our DFT code, with a search for lower electronic states, 2 runs (74 to 78 atoms): 31 to 41 s each on 16 vCPUs (AMD EPYC).", "rev-vdW-DF2 force constants of an adsorbate by finite differences in our DFT code (78 atoms): 636 s on 16 vCPUs (Intel Xeon)."]}